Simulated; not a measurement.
{"formula": "Na3Mg2SbS6", "space_group": "C2/m", "property": "refractive index and optical absorption", "method": {"name": "r²SCAN by independent particles, moved to HSE06's gap, without excitons, local fields, phonons or spin–orbit coupling", "program": "dft", "known_error": "In our tests on 54 crystals with direct gaps over 1.2 eV, it missed the refractive index measured below the gap by 3% on average, while Abbe numbers were about a quarter too high, and absorption near the edge was often only half the measured."}, "notes": ["If p, d or f levels of Sb form a band edge, spin–orbit coupling mixes them, which can brighten a weak or forbidden transition, though not one that parity forbids, and can shrink the spread between polarisations.", "The onsets share the error of HSE06's gap. In our tests on 150 semiconductors to which it gave 1 to 4 eV, HSE06 missed the measured gap by 0.3 eV on average, and was up to about 1 eV too narrow in ionic ones.", "Coordinates of k are in the reciprocal axes of the conventional cell.", "The remaining notes are on the crystal's structure and ground state.", "The gap in r²SCAN is typically 20 to 30% too narrow, by our tests."], "structure": {"cell": {"a": 6.502, "b": 11.26, "c": 6.936, "beta": 108.25}, "sites": [["Na", "2a", 0, 0, 0], ["Na", "4g", 0, 0.3343, 0], ["Mg", "4h", 0, 0.1667, 0.5], ["Sb", "2d", 0, 0.5, 0.5], ["S", "4i", 0.2497, 0, 0.7131], ["S", "8j", 0.2324, 0.339, 0.7155]], "relaxed_in": "r²SCAN", "starting_structure": "a calculated one from the Alexandria database"}, "values": {"refractive_index_at_long_wavelengths": 2.3, "electronic_permittivity": 5.28, "refractive_index_at_589_nm": 2.54, "refractive_index_at_589_nm_by_polarisation": {"perpendicular to the ab plane": 2.37, "along b": 2.62, "along a": 2.62}, "birefringence_at_long_wavelengths": 0.122, "birefringence_at_589_nm": 0.25, "abbe_number": null, "onset_of_direct_absorption_at_1_per_μm_eV": 2.25, "onset_above_band_gap_eV": 0.24, "onset_of_direct_absorption_at_10_per_μm_eV": 2.51, "direct_absorption_at_589_nm_per_μm": 0, "efficiency_of_an_ideal_solar_cell_0.5_μm_thick_by_direct_absorption_percent": 15.3}, "ground_state": {"method": "r²SCAN", "program": "dft", "energy_above_hull_meV_per_atom": 0, "magnetic_order": "none"}, "notes_on_the_results": {"notes": ["Every transition is moved up by 0.61 eV, which makes the least direct gap 2.12 eV, as in HSE06. The band gap in HSE06 is 2.01 eV, and without phonons nothing is absorbed between the two.", "The transition across r²SCAN's least direct gap, at a point near k = (0.34, 1, −0.43), is forbidden or nearly so: its Kane energy 2|p|²/m is under 0.01 eV. The first transition at that point whose mean Kane energy is 1 eV or more lies 3.00 eV higher.", "Some polarisation reaches 1 per μm at 2.24 eV, and at 2.36 eV all of them do, a spread of 0.12 eV. The first polarisation lies at 3° from a and the last perpendicular to the ab plane, 85° apart.", "Up to 9 eV, the mean ε₂, smoothed by 0.1 eV, has peaks of 2.0 at 2.6 eV, 2.3 at 3.7 eV, 12 at 6.4 eV and 7.8 at 8.4 eV.", "The mean index rises by 0.1317 from 656 to 486 nm, for an Abbe number of 11.7, which doesn't count, since the crystal absorbs at or near those wavelengths.", "Sunlight (AM1.5G) offers 14.3 mA/cm² above the band gap of 2.01 eV, of which a film 500 nm thick on a mirror, with no reflection at its front, absorbs 9.8 by direct transitions. With only the radiative loss of a perfect absorber with that gap, a film's efficiency would be 15.3%."]}, "run_times": {"this_property": ["HSE06 single point with band energies (12 atoms, 63 k-points, bands at 10 k-points): 19 s on 16 vCPUs (AMD EPYC).", "r²SCAN single point with independent-particle optics (12 atoms, 84 k-points, 96 bands, k·p interpolation between the k-points): 91 s on 4 vCPUs (Intel Xeon).", "r²SCAN single point with independent-particle optics (12 atoms, 84 k-points, 1 k-point for the optics, 20 empty bands): 28 s on 4 vCPUs (Intel Xeon).", "Together these used 13 vCPU-minutes."]}}